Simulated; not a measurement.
{"formula": "K5SrTaP4", "space_group": "Cc", "property": "electric field gradients and quadrupole couplings", "method": {"name": "r²SCAN+rVV10", "program": "dft", "known_error": "In our tests on 74 crystals, 83 quadrupole couplings of various elements lay typically 10% from the measured ones, and within 25% four times in five, though small ones can be far off."}, "notes": ["The gradients are for atoms at rest. Vzz is the tensor's principal value of largest size. A coupling is the size of eQVzz/h, for the isotope's tabulated quadrupole moment Q (Stone, IAEA, INDC(NDS)-0833, 2021). A site's number counts its element's sites in the structure's order.", "Spin–orbit coupling is left out, which can move the gradients at and beside Ta. In our tests it moved some heavy elements' by next to nothing, and Bi's in Bi₂Se₃ by over half.", "The remaining notes are on the crystal's structure and ground state.", "The gap in r²SCAN+rVV10 is typically 20 to 30% too narrow, by our tests."], "caution": "Some of these results are doubtful; see the notes after them.", "values": {"sites": {"K1": {"Vzz_1e21_V_per_m2": -2.76, "asymmetry": 0.18, "Vzz_axis": "at 35° to its shortest bond (to P)", "isotope": "39K", "quadrupole_coupling_size_MHz": 4.03, "highest_NQR_line_MHz": 2.03}, "K2": {"Vzz_1e21_V_per_m2": -2.15, "asymmetry": 0.99, "isotope": "39K", "quadrupole_coupling_size_MHz": 3.14, "highest_NQR_line_MHz": 1.81}, "K3": {"Vzz_1e21_V_per_m2": 1.93, "asymmetry": 0.84, "Vzz_axis": "at 70° to its shortest bond (to P)", "isotope": "39K", "quadrupole_coupling_size_MHz": 2.82, "highest_NQR_line_MHz": 1.56}, "K4": {"Vzz_1e21_V_per_m2": 1.75, "asymmetry": 0.45, "Vzz_axis": "at 78° to its shortest bond (to P)", "isotope": "39K", "quadrupole_coupling_size_MHz": 2.55, "highest_NQR_line_MHz": 1.32}, "K5": {"Vzz_1e21_V_per_m2": -2.16, "asymmetry": 0.79, "Vzz_axis": "at 42° to its shortest bond (to P)", "isotope": "39K", "quadrupole_coupling_size_MHz": 3.15, "highest_NQR_line_MHz": 1.73}, "Sr": {"Vzz_1e21_V_per_m2": -6.44, "asymmetry": 0.51, "isotope": "87Sr", "quadrupole_coupling_size_MHz": 47.5, "highest_NQR_line_MHz": 7.74}, "Ta": {"Vzz_1e21_V_per_m2": 3.7, "asymmetry": 0.73, "isotope": "181Ta", "quadrupole_coupling_size_MHz": 284, "highest_NQR_line_MHz": 57.3}, "P1": {"Vzz_1e21_V_per_m2": -2.15, "asymmetry": 0.47}, "P2": {"Vzz_1e21_V_per_m2": -3.39, "asymmetry": 0.41}, "P3": {"Vzz_1e21_V_per_m2": -2.32, "asymmetry": 0.15}, "P4": {"Vzz_1e21_V_per_m2": -2.21, "asymmetry": 0.29}}}, "structure": {"cell": {"a": 10.016, "b": 17.534, "c": 7.698, "beta": 92.92}, "sites": [["K", "4a", 0, 0.0295, 0], ["K", "4a", 0.0072, 0.3616, 0.3182], ["K", "4a", 0.229, 0.4294, 0.7775], ["K", "4a", 0.291, 0.0688, 0.3408], ["K", "4a", 0.2965, 0.2653, 0.4977], ["Sr", "4a", 0.2033, 0.2353, 0.005], ["Ta", "4a", 0.004, 0.1691, 0.6061], ["P", "4a", -0.0014, 0.2982, 0.7127], ["P", "4a", 0.0156, 0.1731, 0.2959], ["P", "4a", 0.1978, 0.1061, 0.7318], ["P", "4a", 0.3004, 0.3932, 0.1793]], "relaxed_in": "r²SCAN+rVV10", "starting_structure": "a guess, made by putting other elements into another crystal's structure, and relaxing or resizing it with learned potentials"}, "ground_state": {"method": "r²SCAN+rVV10", "program": "dft", "energy_above_hull_meV_per_atom": 0, "magnetic_order": "none"}, "notes_on_the_results": {"notes": ["Where the asymmetry is near 1, Vzz's sign and axis say little."]}, "run_times": {"this_property": ["r²SCAN+rVV10 single point with electric field gradients (22 atoms, 72 k-points): 49 s on 16 vCPUs (Intel Xeon)."]}}